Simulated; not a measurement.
{"formula": "Bi3AlO6", "space_group": "Cmc2_1", "property": "relaxed structure and formation energy", "method": {"name": "r²SCAN", "program": "dft", "known_error": "On oxides and halides in our tests, it missed measured formation enthalpies by 0.07 eV per atom and volumes by 1% on average. Its competing phases and elements may have used any of our builds. Put on one zero, their energies agreed within 0.13 meV per atom in nine of ten, but about one magnetic run in fifty ended in another state."}, "notes": ["A learned potential took the relaxation's first steps, and DFT finished it. No distortion of lower symmetry was looked for, except any that an order of spins or orbitals brings, so the crystal may be unstable against one.", "The values with spin–orbit coupling rest on a further run, with no atom moved. All the others leave it out. In our tests on four compounds of Pb, formation energies lay 0.12 eV per atom below measured enthalpies on average without the coupling, and 0.03 below with it.", "The hull is built from a list of measured and predicted phases of these elements, in the same method. Most of those were relaxed by a learned potential and then loosely by DFT, which in a few left the potential's cell as it was.", "Without spin–orbit coupling, which lowers free atoms of Tl, Pb, Bi and Po, the cohesive energy is too high.", "A label such as Bi1 counts that element's sites, in the structure's order.", "The formation energy is relative to rhombohedral Bi, fcc Al and O₂ molecules.", "Our list of phases has no other structure of this formula, so none was compared.", "With spin–orbit coupling a gap in r²SCAN is usually too narrow, so it needn't be nearer the real one than the gap without."], "values": {"formation_energy_eV_per_atom": -1.716, "energy_above_hull_meV_per_atom": 85, "cohesive_energy_eV_per_atom": 4.46, "band_gap_eV": 3.05, "gap_is_direct": false, "least_direct_gap_eV": 3.35, "density_g_per_cm3": 8.32, "volume_Å3_per_atom": 14.96, "magnetic_order": "none", "formation_energy_with_spin_orbit_eV_per_atom": -1.57, "band_gap_with_spin_orbit_eV": 2.51, "least_direct_gap_with_spin_orbit_eV": 2.61, "dimensions_of_bonding": 3, "is_polar": true, "nearest_neighbours_Å": {"Al–O": 1.75, "Bi–O": 2.18}, "neighbours": {"Bi1": "7 O at 2.18 to 2.80 Å", "Bi2": "7 O (6 at 2.19 to 2.64 and 1 at 2.95 Å)", "Al": "4 O (1 at 1.75, 1 at 1.77 and 2 at 1.80 Å) [AlO₄ tetrahedron, angles 98 to 127°]", "O1": "1 Al at 1.75 Å and 3 Bi (1 at 2.37 and 2 at 2.58 Å)", "O2": "1 Al at 1.77 Å and 4 Bi (2 at 2.50 and 2 at 2.95 Å)", "O3": "1 Al at 1.80 Å and 3 Bi (1 at 2.33, 1 at 2.35 and 1 at 2.80 Å)", "O4": "4 Bi (2 at 2.18 to 2.19 and 2 at 2.51 to 2.64 Å, the nearest two 128° apart)"}, "shortest_distances_of_other_pairs_Å": {"Bi–Al": 3.16, "Bi–Bi": 3.6}, "lowest_mixture_of_other_formulas": [{"formula": "Bi2O3", "space_group": "P2_1/c", "share_of_atoms": 0.625, "formation_energy_eV_per_atom": -1.284, "structure_is_from": "the Materials Project"}, {"formula": "Bi2Al4O9", "space_group": "Pbam", "share_of_atoms": 0.375, "formation_energy_eV_per_atom": -2.661, "structure_is_from": "the Materials Project"}], "energy_above_that_mixture_meV_per_atom": 85}, "structure": {"cell": {"a": 9.379, "b": 11.699, "c": 5.453}, "sites": [["Bi", "4a", 0, 0.1037, 0], ["Bi", "8b", 0.1919, 0.3851, -0.0128], ["Al", "4a", 0, 0.3031, 0.5456], ["O", "4a", 0, 0.2757, 0.2301], ["O", "4a", 0, 0.4387, 0.6906], ["O", "8b", 0.1574, 0.246, 0.6874], ["O", "8b", 0.1538, 0.028, 0.2507]], "relaxed_in": "r²SCAN", "before_relaxation": {"source": "a calculated one from the Alexandria database", "space_group": "Cmc2_1", "cell": {"a": 9.22, "b": 11.6, "c": 5.623}, "sites": [["Bi", "4a", 0, 0.1043, 0], ["Bi", "8b", 0.1918, 0.3911, 0.0292], ["Al", "4a", 0, 0.3067, 0.5679], ["O", "4a", 0, 0.2869, 0.2555], ["O", "4a", 0, 0.4491, 0.6874], ["O", "8b", 0.1542, 0.2407, 0.7116], ["O", "8b", 0.1564, 0.0136, 0.2663]]}}, "notes_on_the_results": {"notes": ["Through its 7 O, Bi1 shares edges with 8 Bi and 1 Al, and corners with 2 Bi and 1 Al. Through its 7 O, Bi2 shares a face with 1 Bi, edges with 5 Bi and 1 Al, and corners with 5 Bi and 3 Al. Through its 4 O, Al shares edges with 3 Bi, and corners with 7 Bi.", "No moments survive from a start with parallel spins.", "The band gap is indirect, from the zone-boundary point k = (0, 1, 0.5) to a point near k = (0, 0.01, 0.38). The least direct gap lies at a point near k = (0, 0.01, 0.38). Here k is in the reciprocal axes of the conventional cell.", "Without spin–orbit coupling, a wide gap in r²SCAN of an oxide of Bi is typically within about 10% of the measured edge of absorption."]}, "run_times": {"relaxation_and_ground_state": ["The learned potential PET-MAD, first guess at the structure, which DFT may not use (20 atoms): 14 s on 4 vCPUs (AMD EPYC).", "r²SCAN single point, 3 runs (20 atoms): from 7 s (24 k-points) to 42 s (128 k-points) on 4 vCPUs (Intel Xeon), summing to 79 s.", "r²SCAN relaxation (20 atoms, 36 k-points, 12 steps): 53 s on 4 vCPUs (Intel Xeon 6975P-C).", "r²SCAN single point with band energies, 3 runs (20 atoms, 32 k-points): from 15 s (bands at 46 k-points) to 56 s (bands at 57 k-points) on 4 vCPUs, summing to 91 s.", "r²SCAN+SOC single point with band energies (20 atoms, 24 k-points, bands at 13 k-points): 44 s on 4 vCPUs (AMD EPYC 9R45).", "r²SCAN+SOC single point with band energies (20 atoms, 24 k-points, with a search for the band edges over many further k-points): 21 s on 16 vCPUs (AMD EPYC).", "Together these used 24 vCPU-minutes."]}}